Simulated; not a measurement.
{"formula": "TlPu2O2", "space_group": "I4/mmm", "property": "magnetic ground state among collinear orders", "method": {"name": "r²SCAN", "program": "dft", "known_error": "On compounds of Ce, Yb and the actinides in our tests, it told rightly whether a magnet has a net moment or is an antiferromagnet in 29 of 41, and gave moments to 30 of 43 that have no magnetic order."}, "notes": ["The moments are spins alone, and a site's is that within a sphere whose radius is about 0.4 of its atom's shortest bond.", "The values with spin–orbit coupling rest on a further run, with no atom moved and the spins started along c. All the others leave it out. A small change in an actinide's spin doesn't show that the coupling matters little.", "A partly filled 5f shell has several states in r²SCAN, and a calculation can end in one that is up to 0.1 eV per atom above the lowest, with another gap and another ranking of the magnetic orders. In our tests, r²SCAN's volumes for metals with moments on plutonium ran from 6% too small to 10% too large.", "The moments on plutonium are the spins alone, without the orbital moment, which opposes the spin and is usually as large or larger. The real moments on plutonium, and their order, may be quite different, and in many such metals they vanish. With five 5f electrons plutonium's real moment is about 1 μB at most, and with six it is zero, so a larger spin here doesn't mean a larger real moment.", "The fillings of the 5f orbitals in these states weren't compared, so some of the difference between them may not be a coupling of the spins.", "DFT can miss strong correlation in the 5f bands of plutonium, so the real states at the Fermi level may be quite different.", "Without a U, r²SCAN can turn an insulating oxide or halide with moments into a metal.", "r²SCAN can give a metal moments that are too large, or that the real one lacks, and can choose the wrong order."], "caution": "Some of these results are doubtful; see the notes after them.", "structure": {"cell": {"a": 3.938, "c": 13.38}, "sites": [["Tl", "2a", 0, 0, 0], ["Pu", "4e", 0, 0, 0.3398], ["O", "4d", 0, 0.5, 0.25]], "relaxed_in": "r²SCAN", "starting_structure": "a guess, made by putting other elements into another crystal's structure, and relaxing or resizing it with learned potentials"}, "values": {"magnetic_order": "antiferromagnetic", "kind_of_order_is_decided_in_this_method": false, "net_moment_μB_per_formula_unit": 0.0, "site_moments_μB": {"Pu": [4.27, -4.27]}, "with_spin_orbit": {"sizes_of_spin_moments_μB": {"Pu": 4.05}}, "without_it_on_the_same_k_points": {"sizes_of_spin_moments_μB": {"Pu": 4.27}}, "list_of_orders_from_another_structure_or_filling": [{"order": "the ground state's order (spins opposed in half of the Pu–Pu pairs at 3.67 Å, half at 3.91 Å and none at 4.45 Å)", "energy_meV_per_magnetic_atom": -91}, {"order": "spins opposed in half of the Pu–Pu pairs at 3.67 Å, half at 3.91 Å and all at 4.45 Å", "energy_meV_per_magnetic_atom": -83}, {"order": "spins opposed in none of the Pu–Pu pairs at 3.67 Å, none at 3.91 Å and all at 4.45 Å", "energy_meV_per_magnetic_atom": -51}, {"order": "spins opposed in all of the Pu–Pu pairs at 3.67 Å, none at 3.91 Å and all at 4.45 Å", "energy_meV_per_magnetic_atom": -20}, {"order": "parallel spins", "energy_meV_per_magnetic_atom": 0}]}, "ground_state": {"method": "r²SCAN", "program": "dft", "energy_above_hull_meV_per_atom": 11}, "notes_on_the_results": {"notes": ["By their coarse meshes of k-points, the list's energies can be several meV off.", "The runs in the list of orders had another structure, spin state or filling of the orbitals than the ground state, so their energies don't measure the coupling of its spins.", "The magnetic order is undecided, since the lowest states are too close to rank with confidence. One of them has a net moment of 0.6 μB per formula unit, and the values are for another. Spins are opposed in half of the Pu–Pu pairs at 3.68 Å and in half at 3.94 Å. The spins form (101) layers 1.2 to 2.6 Å apart, two up and two down.", "This is the lowest state found from 12 collinear starts. The list's distances and energies, per Pu, are from rougher runs with fewer k-points, on the structure to which parallel spins first relaxed. With the two compared states relaxed and with the full k-points, this state lies 44 meV per Pu below parallel spins. The list leaves out further states, from +16.9 up.", "Parallel spins gain 54 meV per Pu on leaving the crystal's symmetry, under which the electrons share a degenerate level's orbitals equally. That comes from filling some of those orbitals rather than others, together with the distortion, and mostly from the filling if the atoms hardly move. The comparison of the orders allows for it.", "Spin–orbit coupling, which the search of orders leaves out, splits an f shell's levels by itself, so the real crystal may gain nothing by distorting.", "In its magnetic order, a distortion strains the crystal by up to 0.4% and shifts atoms by up to 0.02 Å, which is averaged out in the structure that is given."]}}